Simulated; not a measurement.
{"formula": "RbCoScS3", "space_group": "P2_1/m", "property": "magnetic ground state among collinear orders", "method": {"name": "r²SCAN", "program": "dft", "known_error": "On insulators without a U in our tests, it told rightly whether a magnet has a net moment or is an antiferromagnet in 124 of 135, missed measured ordered moments by 0.4 μB on average, and gave an order to 9 of 22 that really have none. Its competing phases and elements may have used any of our builds. Put on one zero, their energies agreed within 0.13 meV per atom in nine of ten, but about one magnetic run in fifty ended in another state."}, "notes": ["The moments are spins alone, and a site's is that within a sphere whose radius is about 0.4 of its atom's shortest bond.", "A label such as S1 counts that element's sites, in the structure's order.", "r²SCAN's large moments can open a gap in a chalcogenide or pnictide of Fe, Co or Ni that is really a metal, as FeSe is, though a real gap may also be over twice as wide."], "caution": "Some of these results are doubtful; see the notes after them.", "structure": {"cell": {"a": 8.808, "b": 3.807, "c": 9.389, "beta": 111.86}, "sites": [["Rb", "2e", 0.2164, 0.25, 0.2405], ["Co", "2e", 0.0813, 0.25, 0.609], ["Sc", "2e", 0.6677, 0.25, 0.134], ["S", "2e", 0.1288, 0.25, 0.8612], ["S", "2e", 0.5231, 0.25, 0.8466], ["S", "2e", 0.8104, 0.25, 0.4555]], "relaxed_in": "r²SCAN", "starting_structure": "a calculated one from the Open Quantum Materials Database"}, "values": {"magnetic_order": "antiferromagnetic", "kind_of_order_is_decided_in_this_method": true, "net_moment_μB_per_formula_unit": 0.0, "site_moments_μB": {"Co": [2.16, -2.16], "S1": [0.06, -0.06], "S3": [0.05, -0.05]}, "list_of_orders": [{"order": "spins opposed in all of the Co–Co pairs at 2.62 Å, none at 8.14 Å and none at 8.74 Å", "energy_meV_per_magnetic_atom": -87}, {"order": "the ground state's order (spins opposed in all of the Co–Co pairs at 2.62 Å, all at 8.14 Å and none at 8.74 Å)", "energy_meV_per_magnetic_atom": -87}, {"order": "spins opposed in all of the Co–Co pairs at 2.62 Å, all at 8.14 Å and all at 8.74 Å", "energy_meV_per_magnetic_atom": -87}, {"order": "spins opposed in all of the Co–Co pairs at 2.62 Å, none at 8.14 Å and all at 8.74 Å", "energy_meV_per_magnetic_atom": -87}, {"order": "parallel spins", "energy_meV_per_magnetic_atom": 0}]}, "ground_state": {"method": "r²SCAN", "program": "dft", "energy_above_hull_meV_per_atom": 5}, "notes_on_the_results": {"notes": ["By their coarse meshes of k-points, the list's energies can be several meV off.", "Spins are opposed in all of the Co–Co pairs at 2.77 Å and in none at 3.81 Å. The spins form (102) layers 1.4 to 2.0 Å apart, two up and two down.", "This is the lowest state found from ten collinear starts. The list's distances and energies, per Co, are from rougher runs with fewer k-points, on the structure relaxed from parallel spins. With the two compared states relaxed and with the full k-points, this state lies 164 meV per Co below parallel spins. The list leaves out further states, from −60 up."]}}